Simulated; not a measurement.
{"formula": "Ta2Sb2S7", "space_group": "Imm2", "property": "orbital make-up of the electronic states", "method": {"name": "r²SCAN+rVV10, with Löwdin's projections of the states", "program": "our DFT code", "known_error": "In our tests on 61 crystals, our DFT code and VASP agreed within 0.05 eV on a centre and 1 point on a share nine times in ten, but another choice of orbitals often changes a share by 10 to 60% of itself, and typically moves a centre by 0.1 eV, or by 0.3 for an early metal's d and 0.7 for a metal's p."}, "notes": ["Our DFT code projects the states on free atoms' orbitals, made orthogonal by Löwdin's method, and our own script averages over energy, so counts and shares are approximate.", "A shell's centre is the mean energy of the middle 80% of its filled states, over all its element's atoms, and its marks are the means around their 10% and 90% points. Its count includes its share of the bonds, so a formally empty shell has one too.", "Energies are from the valence-band top, and states are counted down to −17 eV. A shell may have gaps between its marks, so its centre is a mean and needn't be a level. Weight in a distant band can pull a mark far out, and the centre too.", "The shares of the highest filled and the lowest empty state are means over any states that are degenerate with them. Those within 0.3 eV can differ, since a flatter band nearby can outweigh that state.", "The rest of the states lies in shells that aren't named, such as most elements' outer s, or in no orbital, as between the atoms. Most metals' empty p shells aren't projected on, so their neighbours' counts and shares take in part of that weight.", "These states are calculated without spin–orbit coupling, which would split Sb 5p and Ta 5d."], "caution": "The crystal's structure or ground state is in some doubt; see the notes after the results.", "structure": {"cell": {"a": 3.467, "b": 13.276, "c": 12.176}, "sites": [["Ta", "2a", 0, 0, 0], ["Ta", "2b", 0, 0.5, 0.2583], ["Sb", "4d", 0, 0.2009, 0.5314], ["S", "2a", 0, 0, 0.6011], ["S", "4d", 0, 0.1147, 0.8477], ["S", "4d", 0, 0.3072, 0.1767], ["S", "4d", 0, 0.3909, 0.5844]], "relaxed_in": "r²SCAN+rVV10", "starting_structure": "a calculated one from the Alexandria database"}, "values": {"filled_shells": {"Ta 5d": {"electrons_per_atom": 3.8, "centre_eV": null, "lower_mark_eV": null, "upper_mark_eV": -0.5}, "Sb 5s": {"electrons_per_atom": 1.8, "centre_eV": -9.29, "lower_mark_eV": -14.9, "upper_mark_eV": -3.4}, "Sb 5p": {"electrons_per_atom": 2.5, "centre_eV": null, "lower_mark_eV": null, "upper_mark_eV": -1.8}, "S 3p": {"electrons_per_atom": 4.5, "centre_eV": -3.89, "lower_mark_eV": -6.8, "upper_mark_eV": -1.8}}, "shares_within_0.3_eV_of_the_valence_band_top_percent": {"Ta 5d": 54, "S 3p": 26, "Sb 5p": 11, "the rest": 8}, "shares_within_0.3_eV_of_the_conduction_band_bottom_percent": {"Ta 5d": 34, "Sb 5p": 33, "S 3p": 20, "the rest": 13}, "shares_of_the_highest_filled_state_percent": {"Ta 5d": 65, "S 3p": 25, "Sb 5p": 3, "the rest": 6}, "shares_of_the_lowest_empty_state_percent": {"Sb 5p": 35, "Ta 5d": 31, "S 3p": 21, "the rest": 14}}, "ground_state": {"method": "r²SCAN+rVV10", "program": "our DFT code", "energy_above_hull_meV_per_atom": 108, "magnetic_order": "none"}, "notes_on_the_results": {"notes": ["Part of Ta 5d lies far down, among the s bands, which pull its lower mark down to −10.5 eV, and can pull its centre too, which comes out at −3.92 eV, so neither is given as a value.", "Part of Sb 5p lies far down, among the s bands, which pull its lower mark down to −12.7 eV, and can pull its centre too, which comes out at −4.91 eV, so neither is given as a value.", "The remaining notes are on the crystal's structure and ground state.", "In r²SCAN+rVV10, a gap as narrow as this crystal's is often half the real one, or less."]}, "run_times": {"this_property": ["Our DFT code, r²SCAN+rVV10 single point with density of states (11 atoms, 9×9×9 k-mesh, 17×17×17 k-mesh for the density of states): 1.9 min on 16 vCPUs (AMD EPYC)."]}}